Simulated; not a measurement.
{"formula": "NdFeO3", "space_group": "Pnma", "property": "the paramagnet's gap, local moments and mass enhancement, from its d electrons' repulsion", "method": {"name": "DFT+DMFT, starting from the crystal as relaxed in r²SCAN+U (U = 2.5 eV on Fe)", "program": "w2dynamics 1.1.5; Quantum ESPRESSO 7.5; TRIQS 4.0.2", "settings": {"double_counting": "following", "kelvin": 600, "anion_u": true}, "run_in": "PBEsol+DMFT at 600 K", "by_quantity": ["band gap: PBEsol+DMFT at 600 K, paramagnetic"], "in_general": "Dynamical mean-field theory solves open d shells' density–density repulsion by quantum Monte Carlo, without magnetic order, spin–orbit coupling or correlations between atoms. It starts from DFT, with a fixed U lowering anions' p levels. U is from linear response (±0.5 eV), and J 70% of the atom's. Gaps are mostly within 1 eV of measurement (Fe₂O₃'s is nearly doubled), γ within about threefold. Some Mott insulators stay metallic. Its bands are r²SCAN's, or PBEsol's if that loop fails, lets a d count run away or loses a high spin. In our tests its gaps on r²SCAN's and PBEsol's bands differed by up to about 0.8 eV, either way. On r²SCAN's its γ was lower in 9 of 10 metals, typically by 15%, and so further below measurement in 8. On r²SCAN's bands over a third of the high-spin oxides of Mn, Fe and Co didn't settle, and so got no values. On PBEsol's, the fluoride MnF₂'s gap is 2 to 4 eV too narrow. Quantum ESPRESSO gives the bands and U. TRIQS gives the orbitals and lattice sums, and w2dynamics the Monte Carlo, which TRIQS repeats. Our own scripts run the loop, fit the self-energy, and derive gaps, masses and γ.", "caveats": ["A broad band may give none, though it holds many states. The gap is found from a self-energy that is continued from imaginary frequencies, so gaps that differ by under about 0.4 eV may differ only by noise.", "Hund's coupling, the double counting and the use of a U on anions were chosen here to suit measured gaps, masses and heat capacities, perhaps including this crystal's.", "Our PAW files hold the 4f electrons of Nd in the core, as those of a trivalent ion, so its 4f moments and levels are left out unless a method treats that shell by name."]}, "values": {"paramagnet's_state_by_DMFT_(insulator_semimetal_bad_metal_damped_metal_or_Fermi_liquid)": "insulator", "paramagnet's_gap_by_DMFT_in_eV": 3.1, "magnetic_ions'_share_of_the_states_at_the_poorer_edge_of_the_gap_by_DMFT_taken_as_0_if_there_is_no_gap_or_a_wide_band_sets_it_in_%": 44, "mass_enhancement_by_DMFT": null, "electronic_heat_capacity_coefficient_γ_by_DMFT_per_formula_unit_in_mJ/(mol_K²)": null, "paramagnet's_largest_lasting_local_moment_along_one_axis_by_DMFT_in_μB": 4.7, "largest_instantaneous_local_moment_along_one_axis_by_DMFT_in_μB": 4.68}, "structure": {"cell": {"a": 5.62, "b": 7.786, "c": 5.458}, "sites": [["Nd", "4c", 0.0526, 0.25, 0.4872], ["Fe", "4a", 0, 0, 0], ["O", "4c", 0.4758, 0.25, 0.5879], ["O", "8d", 0.2065, 0.5468, 0.7064]], "relaxed_in": "r²SCAN+U (U = 2.5 eV on Fe)", "starting_structure": "a measured one from the Crystallography Open Database"}, "notes_on_the_results": {"notes": ["The paramagnet is an insulator, with a gap of 3.1 eV, where the bands have none. In their nearest 0.5 eV, the main bodies of states are 44% Fe d on the filled side and 92% Fe d on the empty one.", "Fe's d shell holds 5.32 electrons with its share of the bonds (6.16 in the bands), and that number fluctuates by ±0.52. Electrons in each orbital, lowest level first: t₂g 1.03; t₂g 1.03; t₂g 1.03; eg 1.11; eg 1.12.", "Fe's moment is 4.68 μB at any instant, as a root mean square along one axis, and 4.65 μB of that lasts rather than being screened. Its d states peak at about +1.9 and +2.6 eV from the middle of the gap. Peaks that lie over 1 eV away are rough, and may merge. A broad band may give none, though it holds many states. The gap is found from a self-energy that is continued from imaginary frequencies, so gaps that differ by under about 0.4 eV may differ only by noise."]}, "run_times": {"this_calculation": ["Quantum ESPRESSO, DFPT@PBEsol linear-response Hubbard U with its ground state (20 atoms, 1 perturbed atom, coarse k- and q-meshes): 18 min on 16 vCPUs (Intel Xeon)."]}}